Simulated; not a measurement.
{"material": "amorphous In₁₄Ga₈Te₇₃Se₅", "nominal_atomic_percent": {"Ga": 8.0, "In": 14.0, "Se": 5.0, "Te": 73.0}, "how_its_cells_were_made": "A learned potential (a NEP) cooled 6 melts of about 100 atoms (starting temperature 1200 K) at 0.7 K/ps, under 0.3 GPa, and another, PET-MAD, annealed them. VASP, in r²SCAN+rVV10 without spin, then relaxed each glass's atoms and volume at 0 K. The melts were cooled under a load, which was chosen to bring six trial glasses near their measured densities. So fast a quench leaves more disorder than a real glass has, and the composition may really crystallise or unmix.", "cell": "Number 6 of 6. One cell's values scatter about the glass's.", "atoms_in_the_cell": {"Ga": 8, "In": 14, "Se": 5, "Te": 73}, "structure": {"method": "A learned potential's quench, last relaxed in r²SCAN+rVV10 by our DFT code.", "cubic_cell_side_angstrom": 15.174, "positions_angstrom": {"Ga": [[5.95, 5.83, 9.01], [3.47, 2.87, 13.18], [11.77, 6.5, 14.46], [11.51, 3.21, 5.81], [10.67, 10.85, 4.18], [8.62, 3.15, 3.28], [1.11, 1.58, 1.17], [4.27, 13.81, 7.11]], "In": [[10.74, 10.32, 0.61], [3.06, 2.6, 8.31], [0.54, 1.23, 5.86], [7.98, 9.85, 7.44], [14.64, 4.32, 14.72], [10.46, 12.6, 8.14], [8.58, 7.2, 11.96], [3.07, 5.64, 0.53], [7.26, 9.8, 2.53], [12.56, 2.84, 2.07], [10.18, 10.58, 11.8], [5.2, 14.5, 10.73], [9.29, 5.44, 7.61], [14.97, 8.38, 1.01]], "Se": [[13.98, 1.64, 0.22], [8.87, 10.49, 14.02], [12.68, 5.41, 1.3], [0.89, 6.72, 14.41], [2.46, 0.09, 7.68]], "Te": [[0.66, 5.21, 6.57], [10.01, 4.94, 4.5], [4.74, 2.07, 10.92], [5.0, 4.21, 3.02], [1.53, 0.0, 3.29], [7.46, 12.51, 1.89], [6.77, 0.63, 14.49], [10.58, 0.73, 5.49], [4.11, 10.74, 4.7], [2.61, 3.47, 5.49], [14.39, 13.56, 2.78], [7.52, 2.65, 12.71], [7.11, 13.73, 12.67], [10.24, 14.32, 14.27], [2.84, 6.85, 7.05], [3.79, 7.85, 2.11], [3.73, 11.47, 8.17], [3.12, 0.88, 14.84], [3.16, 12.56, 10.68], [6.57, 14.54, 8.23], [12.44, 12.24, 11.37], [5.84, 8.47, 9.05], [1.1, 9.0, 8.66], [8.95, 12.07, 5.77], [13.81, 3.24, 4.56], [14.88, 7.03, 3.54], [1.48, 8.68, 4.86], [12.82, 5.08, 12.5], [2.35, 8.58, 11.09], [11.18, 1.03, 12.44], [5.93, 8.46, 0.47], [9.84, 8.7, 2.83], [0.96, 0.48, 12.16], [10.29, 1.22, 2.56], [0.37, 12.73, 0.36], [11.63, 4.08, 8.24], [6.57, 2.28, 7.49], [4.91, 13.02, 1.0], [6.36, 8.91, 11.72], [11.01, 8.08, 10.94], [1.02, 3.28, 12.29], [9.95, 3.52, 13.82], [4.74, 5.07, 13.63], [6.23, 8.92, 5.1], [7.09, 3.81, 1.3], [8.39, 11.65, 9.83], [6.65, 5.23, 6.56], [9.15, 6.34, 14.62], [11.16, 0.12, 8.44], [10.26, 8.13, 7.42], [13.0, 10.24, 5.27], [4.72, 1.46, 3.58], [0.01, 2.67, 8.53], [12.61, 12.96, 14.08], [0.59, 12.47, 6.43], [11.28, 12.52, 2.25], [12.83, 8.95, 14.44], [13.67, 14.26, 5.94], [1.21, 4.09, 1.92], [8.0, 4.95, 10.34], [3.43, 5.27, 9.5], [14.9, 11.99, 9.0], [2.3, 10.15, 13.76], [7.22, 1.31, 4.92], [14.31, 0.47, 10.06], [15.04, 6.86, 11.72], [12.46, 10.57, 8.57], [9.29, 1.02, 10.43], [12.47, 7.56, 5.25], [1.77, 10.45, 1.36], [5.05, 13.31, 4.7], [14.2, 7.13, 8.93], [4.65, 12.02, 13.6]]}}, "density": {"method": "The volume that VASP's r²SCAN+rVV10 gave after the learned potential's quench.", "known_error": "It was about 4% under the measured density in 32 chalcogenide glasses and films.", "g_per_cm3": 5.64}, "thermal_conductivity": {"method": "Calculated by the harmonic theory of Allen and Feldman, in r²SCAN+rVV10 without spin, by our plane-wave PAW DFT code. That relaxed the cell's atoms again at its volume, to 0.003 eV/Å, and found its force constants by perturbation theory, at 420 eV and Γ. They were interpolated to 4×4×4 wavevectors. The long-ranged forces of the Born charges are left out in this cell, where the filled and empty levels at that k-point, which may be a defect's, lie within 0.5 eV, and the levels there are smeared by 0.05 eV. A mode's diffusivity sums its couplings to the others by the heat flux, and we gave that sum's delta function a Gaussian's standard deviation of 0.28 meV, which is four spacings of the lower half of the modes. The modes have Bose–Einstein statistics, and the structure is frozen at every temperature. Anharmonicity, the long free paths of sound waves, any electrons' heat and a film's interfaces are left out.", "known_error": "It usually reads low, and it failed its check on changes. For about 35 chalcogenide glasses and films at room temperature, it gave a median of about 0.75 of the measured value, and 0.6 to 1.15 for eight in ten. Most bulk selenides read about 0.7, as did Ge₂Sb₂Te₅, the best-measured film, while one laboratory's films and two Te-rich glasses mostly read high. It followed the changes among bulk Ge–Ga–Se glasses, but among like tellurides it did worse than assuming none. Other temperatures are unchecked, and many such glasses soften or crystallise below 600 K.", "cautions": ["Some of these results are doubtful; see the notes after them."], "at_300_k_w_per_m_k": 0.145, "along_x_y_and_z_at_300_k_w_per_m_k": [0.125, 0.128, 0.181], "by_temperature_w_per_m_k": {"100 K": 0.137, "150 K": 0.142, "200 K": 0.143, "250 K": 0.144, "300 K": 0.145, "400 K": 0.145, "500 K": 0.145, "600 K": 0.145}, "notes_on_the_results": {"cautions": ["In this cell, some interpolated modes away from Γ are imaginary, and are left out."]}}, "run_times": ["r²SCAN+rVV10 relaxation, perturbation theory and Allen–Feldman sums in our DFT code (100 atoms): 4,298 s on 16 vCPUs (AMD EPYC)."]}